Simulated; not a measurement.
{"formula": "Rb2HoYSe4", "space_group": "P2/m", "property": "relaxed structure and formation energy", "method": {"name": "r²SCAN+rVV10", "program": "our DFT code"}, "notes": ["A learned potential took the relaxation's first steps, and DFT finished it. No distortion of lower symmetry was looked for, except any that an order of spins or orbitals brings, so the crystal may be unstable against one.", "The hull is built from a list of measured and predicted phases of these elements, in the same method. Most of those were relaxed by a learned potential and then loosely by DFT, which in a few left the potential's cell as it was.", "A label such as Rb1 counts that element's sites, in the structure's order.", "The formation energy is relative to bcc Rb, hcp Ho (taken without spin, though weak 5d moments would lower that metal by about 20 meV per atom in r²SCAN with 4f frozen), hcp Y (ferromagnetic in r²SCAN+rVV10, unlike the real metal; the moments lower that metal by about 40 meV per Y atom) and trigonal Se.", "Our list of phases has no other structure of this formula, so none was compared.", "Ho is calculated as trivalent, with its 4f electrons held in the core, so their moment and levels are left out. Its PAW file is pslibrary's, regenerated with an added f projector that was set by agreement with VASP.", "Holding 4f in the core leaves false steps in formation energy from one lanthanide to the next. The energy above the hull mostly cancels these steps. A frozen 4f shell overstates the lanthanides' contraction. In our r²SCAN tests against measured cells, insulators' volumes were typically 2% too large with Pr or Nd and 1 to 2% too small with Dy to Tm, against 0.5% too large with Y, La or Lu.", "The gap in r²SCAN+rVV10 is usually too narrow, but the 4f levels that are left out, above all Pr's and Tb's, can really lie inside a wide gap, and make the real one narrower still."], "values": {"formation_energy_eV_per_atom": -2.04, "energy_above_hull_meV_per_atom": 0, "band_gap_eV": 2.26, "gap_is_direct": true, "least_direct_gap_eV": 2.26, "density_g_per_cm3": 5.14, "volume_Å3_per_atom": 29.92, "magnetic_order_without_4f_moments": "none", "dimensions_of_bonding": 3, "is_polar": false, "nearest_neighbours_Å": {"Ho–Se": 2.86, "Y–Se": 2.88, "Rb–Se": 3.39}, "neighbours": {"Rb1": "6 Se at 3.39 Å [RbSe₆ octahedron, angles 76 to 104°]", "Rb2": "6 Se at 3.41 Å [RbSe₆ octahedron, angles 76 to 104°]", "Ho": "6 Se (2 at 2.86 and 4 at 2.87 Å) [HoSe₆ octahedron, angles 86 to 94°]", "Y": "6 Se at 2.88 Å [YSe₆ octahedron, angles 86 to 94°]", "Se1": "2 Ho at 2.87 Å, 1 Y at 2.88 Å and 3 Rb (1 at 3.39 and 2 at 3.41 Å)", "Se2": "1 Ho at 2.86 Å, 2 Y at 2.88 Å and 3 Rb (2 at 3.39 and 1 at 3.41 Å)"}, "lowest_mixture_of_other_formulas": [{"formula": "RbHoSe2", "space_group": "R-3m", "share_of_atoms": 0.5, "formation_energy_eV_per_atom": -2.038, "structure_is_from": "the Materials Project"}, {"formula": "RbYSe2", "space_group": "R-3m", "share_of_atoms": 0.5, "formation_energy_eV_per_atom": -2.043, "structure_is_by_analogy": true}], "energy_above_that_mixture_meV_per_atom": 0}, "structure": {"cell": {"a": 7.247, "b": 4.184, "c": 8.255, "beta": 107.01}, "sites": [["Rb", "1a", 0, 0, 0], ["Rb", "1e", 0.5, 0.5, 0], ["Ho", "1f", 0, 0.5, 0.5], ["Y", "1g", 0.5, 0, 0.5], ["Se", "2m", 0.2307, 0, 0.6967], ["Se", "2n", 0.2659, 0.5, 0.3026]], "relaxed_in": "r²SCAN+rVV10", "before_relaxation": {"source": "a calculated one from the Alexandria database", "space_group": "P2/m", "cell": {"a": 7.334, "b": 4.235, "c": 8.356, "beta": 107}, "sites": [["Rb", "1a", 0, 0, 0], ["Rb", "1e", 0.5, 0.5, 0], ["Ho", "1f", 0, 0.5, 0.5], ["Y", "1g", 0.5, 0, 0.5], ["Se", "2m", 0.2304, 0, 0.6952], ["Se", "2n", 0.2668, 0.5, 0.3043]]}}, "notes_on_the_results": {"notes": ["Through its 6 Se, Ho shares edges with 2 Ho and 4 Y. Through its 6 Se, Y shares edges with 4 Ho and 2 Y. That count leaves out Rb.", "No moments survive from a start with parallel spins.", "The band gap is direct, at Γ. The conduction bands are as low at the zone-boundary point k = (0.5, 0.5, −0.5), to within 0.01 eV. Here k is in the reciprocal axes of the conventional cell."], "on_the_method": {"known_error": "On compounds with a large volume per atom in our tests, it missed measured formation enthalpies by 0.06 eV per atom and volumes by 1.7% on average. Its competing phases and elements may have used any of our builds. Put on one zero, their energies agreed within 0.13 meV per atom in nine of ten, but about one magnetic run in fifty ended in another state."}}, "run_times": {"relaxation_and_ground_state": ["The learned potential PET-OMat, first guess at the structure, which DFT may not use (8 atoms): 7 s on 4 vCPUs (Intel Xeon).", "Our DFT code, r²SCAN+rVV10 single point, 2 runs (8 atoms): 26 s (36 k-points, spin-polarised) and 28 s (168 k-points) on 4 vCPUs (Intel Xeon).", "Our DFT code, r²SCAN+rVV10 relaxation (8 atoms, 36 k-points, 5 steps): 17 s on 4 vCPUs (Intel Xeon).", "Our DFT code, r²SCAN+rVV10 single point with band energies (8 atoms, 36 k-points, bands at 100 k-points): 14 s on 16 vCPUs (Intel Xeon).", "Our DFT code, r²SCAN+rVV10 single point with band energies (8 atoms, 36 k-points, bands at 30 k-points): 25 s on 4 vCPUs (Intel Xeon).", "Together these used 11 vCPU-minutes."]}}